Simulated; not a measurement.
{"series": "surface segregation, as the cover changes (dopant: Ge; crystal: Si; face: (110))", "what_changes": "the cover", "about": "These values are gathered from the members' own records, and the series may have further members that aren't given here. A pair of members is compared in the methods that have both. The methods disagree on it if two put it in opposite orders, each by more than any stated margin, and it's otherwise too close to tell if one is within that margin. Signs are counted likewise. A percentage is null where the mean size is within the margin. Agreement between methods doesn't show that they're right.", "quantities": [{"quantity": "the segregation energy from a deep layer to the lowest site in the outermost layer of the atoms that it replaces, with any cover left in place, in eV", "methods_and_checks": ["Plane-wave PAW DFT on slabs in the DFT code, with no zero-point terms. The structures were relaxed with r²SCAN+rVV10, and any other method is a single point on those. This sort of step missed our check against measurements. Against 6 measured segregation enthalpies on Si(001) and Ge(001), r²SCAN+rVV10 was off by 0.29 eV on average (53% of their mean size), and too low in 4. On the same structures the error was 0.30 eV (53%) in HSE06-D3(BJ), 0.26 eV (47%) in rev-vdW-DF2, 0.28 eV (51%) in RPBE. Of 9 differences over 0.3 eV between those cases, r²SCAN+rVV10 had the right sign in 8, and was off by 0.39 eV (72%) on average. The references are all one laboratory's, from growth that may not have reached equilibrium, and no compound was checked. RPBE has no dispersion term, so can put a state that dispersion binds, as it does a large adsorbed molecule, far too high. The methods' agreement is therefore also counted without it. "], "members": [{"member": "Cl", "r²SCAN+rVV10": 0.35, "HSE06-D3(BJ)": 0.4, "rev-vdW-DF2": 0.3, "RPBE": 0.34, "ωB97M-V": 0.37}, {"member": "H", "r²SCAN+rVV10": 0.12, "HSE06-D3(BJ)": 0.11, "rev-vdW-DF2": 0.11, "RPBE": 0.1, "ωB97M-V": 0.13}], "agreement": {"margin": 0.03, "all methods but RPBE": {"on_each_member's_sign": {"agree": 2, "disagree": 0}, "on_each_pair's_order": {"agree": 1, "disagree": 0}}, "all methods": {"on_each_member's_sign": {"agree": 2, "disagree": 0}, "on_each_pair's_order": {"agree": 1, "disagree": 0}}, "HSE06-D3(BJ) against r²SCAN+rVV10": {"on_each_member's_sign": {"agree": 2, "disagree": 0}, "on_each_pair's_order": {"agree": 1, "disagree": 0}, "mean_difference": 0.02, "mean_absolute_difference_as_percent_of_the_mean_size": 12.8, "mean_absolute_difference_in_changes_between_members_as_percent_of_their_mean_size": 26.1}, "rev-vdW-DF2 against r²SCAN+rVV10": {"on_each_member's_sign": {"agree": 2, "disagree": 0}, "on_each_pair's_order": {"agree": 1, "disagree": 0}, "mean_difference": -0.03, "mean_absolute_difference_as_percent_of_the_mean_size": 12.8, "mean_absolute_difference_in_changes_between_members_as_percent_of_their_mean_size": 17.4}, "ωB97M-V against r²SCAN+rVV10": {"on_each_member's_sign": {"agree": 2, "disagree": 0}, "on_each_pair's_order": {"agree": 1, "disagree": 0}, "mean_difference": 0.015, "mean_absolute_difference_as_percent_of_the_mean_size": 6.4, "mean_absolute_difference_in_changes_between_members_as_percent_of_their_mean_size": 4.3}, "RPBE against r²SCAN+rVV10": {"on_each_member's_sign": {"agree": 2, "disagree": 0}, "on_each_pair's_order": {"agree": 1, "disagree": 0}, "mean_difference": -0.015, "mean_absolute_difference_as_percent_of_the_mean_size": 6.4, "mean_absolute_difference_in_changes_between_members_as_percent_of_their_mean_size": 4.3}}}, {"quantity": "the segregation energy from a deep layer to the lowest site in the second outermost layer of the atoms that it replaces, with any cover left in place, in eV", "methods_and_checks": ["Plane-wave PAW DFT on slabs in the DFT code, with no zero-point terms. The structures were relaxed with r²SCAN+rVV10, and any other method is a single point on those. This sort of step missed our check against measurements. Against 6 measured segregation enthalpies on Si(001) and Ge(001), r²SCAN+rVV10 was off by 0.29 eV on average (53% of their mean size), and too low in 4. On the same structures the error was 0.30 eV (53%) in HSE06-D3(BJ), 0.26 eV (47%) in rev-vdW-DF2, 0.28 eV (51%) in RPBE. Of 9 differences over 0.3 eV between those cases, r²SCAN+rVV10 had the right sign in 8, and was off by 0.39 eV (72%) on average. The references are all one laboratory's, from growth that may not have reached equilibrium, and no compound was checked. RPBE has no dispersion term, so can put a state that dispersion binds, as it does a large adsorbed molecule, far too high. The methods' agreement is therefore also counted without it. "], "members": [{"member": "Cl", "r²SCAN+rVV10": -0.02, "HSE06-D3(BJ)": 0.04, "rev-vdW-DF2": -0.03, "RPBE": 0.02, "ωB97M-V": -0.03}, {"member": "H", "r²SCAN+rVV10": 0.0, "HSE06-D3(BJ)": 0.0, "rev-vdW-DF2": -0.01, "RPBE": 0.0, "ωB97M-V": -0.01}], "agreement": {"margin": 0.03, "all methods but RPBE": {"on_each_member's_sign": {"agree": 0, "disagree": 0, "too_close_to_tell": 2}, "on_each_pair's_order": {"agree": 0, "disagree": 0, "too_close_to_tell": 1}}, "all methods": {"on_each_member's_sign": {"agree": 0, "disagree": 0, "too_close_to_tell": 2}, "on_each_pair's_order": {"agree": 0, "disagree": 0, "too_close_to_tell": 1}}, "HSE06-D3(BJ) against r²SCAN+rVV10": {"on_each_member's_sign": {"agree": 0, "disagree": 0, "too_close_to_tell": 2}, "on_each_pair's_order": {"agree": 0, "disagree": 0, "too_close_to_tell": 1}, "mean_difference": 0.03, "mean_absolute_difference_as_percent_of_the_mean_size": null, "mean_absolute_difference_in_changes_between_members_as_percent_of_their_mean_size": null}, "rev-vdW-DF2 against r²SCAN+rVV10": {"on_each_member's_sign": {"agree": 0, "disagree": 0, "too_close_to_tell": 2}, "on_each_pair's_order": {"agree": 0, "disagree": 0, "too_close_to_tell": 1}, "mean_difference": -0.01, "mean_absolute_difference_as_percent_of_the_mean_size": null, "mean_absolute_difference_in_changes_between_members_as_percent_of_their_mean_size": null}, "ωB97M-V against r²SCAN+rVV10": {"on_each_member's_sign": {"agree": 0, "disagree": 0, "too_close_to_tell": 2}, "on_each_pair's_order": {"agree": 0, "disagree": 0, "too_close_to_tell": 1}, "mean_difference": -0.01, "mean_absolute_difference_as_percent_of_the_mean_size": null, "mean_absolute_difference_in_changes_between_members_as_percent_of_their_mean_size": null}, "RPBE against r²SCAN+rVV10": {"on_each_member's_sign": {"agree": 0, "disagree": 0, "too_close_to_tell": 2}, "on_each_pair's_order": {"agree": 0, "disagree": 0, "too_close_to_tell": 1}, "mean_difference": 0.02, "mean_absolute_difference_as_percent_of_the_mean_size": null, "mean_absolute_difference_in_changes_between_members_as_percent_of_their_mean_size": null}}}]}